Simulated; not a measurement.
{"formula": "Na3InCr2O6", "space_group": "C2/m", "property": "band gap", "method": {"name": "HSE06, without phonons or spin–orbit coupling", "program": "dft", "known_error": "In our tests on 44 magnetic insulators of 3d metals, HSE06 missed the measured gap, mostly an edge of absorption, by 0.7 eV on average, and was usually too wide."}, "notes": ["The least direct gap is taken within one spin.", "HSE06's band edges were sought on its k-mesh, at points where the ground state's bands lie at or near their edges, and where its own levels pointed to a narrower gap. So a place that symmetry doesn't fix is usually taken from those bands, and is only rough.", "Excitations within a partly filled d shell can absorb light far below this gap.", "HSE06 with spin–orbit coupling isn't set up here for magnets.", "Spin–orbit coupling, which is left out, may change this gap.", "Coordinates of k are in the reciprocal axes of the conventional cell.", "The remaining notes are on the crystal's structure and ground state.", "r²SCAN+U can choose the wrong magnetic order, or give one to a crystal that really has none."], "caution": "The crystal's structure or ground state is in some doubt; see the notes after the results.", "values": {"band_gap_eV": 4.59, "gap_type": "indirect", "valence_top_at": "zone-boundary point k = (0, 1, 0)", "conduction_bottom_at": "Γ", "least_direct_gap_eV": 4.82, "least_direct_gap_at": "near k = (0.19, 0.88, 0.33)", "band_gap_with_spin_orbit_eV": null, "sizes_of_the_largest_moments_within_atomic_spheres_μB": {"Cr": 2.52}}, "structure": {"cell": {"a": 5.328, "b": 9.229, "c": 5.632, "beta": 108.43}, "sites": [["Na", "2a", 0, 0, 0], ["Na", "4g", 0, 0.3325, 0], ["In", "2d", 0, 0.5, 0.5], ["Cr", "4h", 0, 0.1668, 0.5], ["O", "4i", 0.2153, 0, 0.704], ["O", "8j", 0.2439, 0.3237, 0.7023]], "relaxed_in": "r²SCAN+U (U = 1 eV on Cr)", "starting_structure": "a calculated one from the Alexandria database"}, "ground_state": {"method": "r²SCAN+U", "program": "dft", "energy_above_hull_meV_per_atom": 32, "band_gap_eV": 3.19, "magnetic_order": "ferromagnetic", "kind_of_order_is_decided_in_this_method": false}, "notes_on_the_results": {"notes": ["Both edges belong to the majority spin.", "The remaining notes are on the crystal's structure and ground state.", "The magnetic order is undecided, since the lowest states are too close to rank with confidence.", "The gap depends on the order: in r²SCAN+U and on the same k-points, another state, with opposed spins and no net moment, has a gap that is 0.17 eV wider."]}, "run_times": {"this_property": ["HSE06 single point with band energies (12 atoms, 36 k-points, bands at 7 k-points, spin-polarised): 34 s on 16 vCPUs (Intel Xeon)."]}}